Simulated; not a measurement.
{"formula": "Y3Pt4Ga2", "space_group": "C2/m", "property": "relaxed structure and formation energy", "method": {"name": "r²SCAN", "program": "our DFT code", "known_error": "On alloys and other crystals with few anions or none in our tests, it missed measured formation enthalpies by 0.05 eV per atom and volumes by 1.5% on average. Its competing phases and elements may have used any of our builds. Put on one zero, their energies agreed within 0.13 meV per atom in nine of ten, but about one magnetic run in fifty ended in another state."}, "notes": ["A learned potential took the relaxation's first steps, and DFT finished it. No distortion of lower symmetry was looked for, except any that an order of spins or orbitals brings, so the crystal may be unstable against one.", "The values with spin–orbit coupling rest on a further run, with no atom moved. All the others leave it out. In our tests on six compounds, our DFT code and VASP differed by 0.01 eV per atom on average in the coupling's effect on the formation energy.", "The hull is built from a list of measured and predicted phases of these elements, in the same method. Most of those were relaxed by a learned potential and then loosely by DFT, which in a few left the potential's cell as it was.", "In our tests the cohesive energies of 22 transition metals missed by 0.4 eV per atom on average, and a compound carries its elements' errors in proportion.", "The states at the Fermi level are averaged over about 0.1 eV.", "A label such as Y1 counts that element's sites, in the structure's order.", "The formation energy is relative to hcp Y (ferromagnetic in r²SCAN, unlike the real metal; the moments lower that metal by about 40 meV per Y atom), fcc Pt and α-Ga.", "Our list of phases has no other structure of this formula, so none was compared."], "values": {"formation_energy_eV_per_atom": -1.189, "energy_above_hull_meV_per_atom": 27, "cohesive_energy_eV_per_atom": 5.72, "band_gap_eV": 0.0, "states_at_fermi_level_per_eV_per_atom": 0.64, "unenhanced_sommerfeld_coefficient_mJ_per_K2_per_mol_of_atoms": 1.52, "density_g_per_cm3": 11.01, "volume_Å3_per_atom": 19.89, "magnetic_order": "none", "formation_energy_with_spin_orbit_eV_per_atom": -1.166, "band_gap_with_spin_orbit_eV": 0.0, "states_at_fermi_level_with_spin_orbit_per_eV_per_atom": 0.62, "dimensions_of_bonding": 3, "is_polar": false, "nearest_neighbours_Å": {"Pt–Ga": 2.51, "Y–Pt": 2.91}, "neighbours": {"Y1": "8 Pt (4 at 3.02, 2 at 3.26 and 2 at 3.32 Å), 4 Ga at 3.39 Å and 2 Y at 3.63 Å", "Y2": "8 Pt at 2.91 to 3.40 Å, 4 Ga (2 at 3.09, 1 at 3.11 and 1 at 3.23 Å) and 2 Y at 3.41 and 3.63 Å", "Pt1": "3 Ga (2 at 2.51 and 1 at 2.70 Å), 1 Pt at 2.81 Å and 6 Y at 3.06 to 3.40 Å", "Pt2": "1 Ga at 2.51 Å, 2 Pt at 2.74 Å and 6 Y (2 at 2.91, 3 at 3.02 and 1 at 3.32 Å)", "Ga": "4 Pt (3 at 2.51 and 1 at 2.70 Å) and 6 Y at 3.09 to 3.39 Å"}, "shortest_distances_of_other_pairs_Å": {"Ga–Ga": 3.5}, "lowest_mixture_of_other_formulas": [{"formula": "YPtGa", "space_group": "Pnma", "share_of_atoms": 0.476, "formation_energy_eV_per_atom": -1.203, "structure_is_from": "the Materials Project"}, {"formula": "Y6Pt13Ga4", "space_group": "Im-3m", "share_of_atoms": 0.365, "formation_energy_eV_per_atom": -1.173}, {"formula": "YPt", "space_group": "Pnma", "share_of_atoms": 0.159, "formation_energy_eV_per_atom": -1.351, "structure_is_from": "the Materials Project"}], "energy_above_that_mixture_meV_per_atom": 27}, "structure": {"cell": {"a": 10.621, "b": 4.315, "c": 8.6, "beta": 114.71}, "sites": [["Y", "2a", 0, 0, 0], ["Y", "4i", 0.3603, 0, 0.3067], ["Pt", "4i", 0.0844, 0, 0.4108], ["Pt", "4i", 0.2837, 0, 0.9271], ["Ga", "4i", 0.3398, 0, 0.6712]], "relaxed_in": "r²SCAN", "before_relaxation": {"source": "a calculated one from the Alexandria database", "space_group": "C2/m", "cell": {"a": 10.648, "b": 4.373, "c": 8.631, "beta": 115}, "sites": [["Y", "2a", 0, 0, 0], ["Y", "4i", 0.36, 0, 0.3081], ["Pt", "4i", 0.0827, 0, 0.4083], ["Pt", "4i", 0.2832, 0, 0.9273], ["Ga", "4i", 0.3409, 0, 0.6717]]}}, "notes_on_the_results": {"notes": ["The relaxed crystal is itself among the listed phases, one from Alexandria.", "No lower state came from starting with parallel or opposed spins."]}, "run_times": {"relaxation_and_ground_state": ["The learned potential PET-MAD, first guess at the structure, which DFT may not use (9 atoms): 13 s on 4 vCPUs (AMD EPYC).", "Our DFT code, r²SCAN single point, 4 runs (9 atoms): from 12 s (192 k-points, light settings) to 17 s (240 k-points, light settings) on 4 vCPUs (AMD EPYC), summing to 59 s.", "Our DFT code, r²SCAN single point, 9 runs: from 6 s (9 atoms, 192 k-points, spin-polarised, light settings) to 24 s (18 atoms, 96 k-points, spin-polarised, light settings) on 16 vCPUs (AMD EPYC), summing to 1.8 min.", "Our DFT code, r²SCAN relaxation (9 atoms, 240 k-points, 6 steps): 17 s on 16 vCPUs (Intel Xeon).", "Our DFT code, r²SCAN single point with band energies (9 atoms, 240 k-points, bands at 377 k-points): 23 s on 16 vCPUs (AMD EPYC).", "Our DFT code, r²SCAN single point with density of states (9 atoms, 108 k-points, 864-point k-mesh for the density of states): 12 s on 16 vCPUs (AMD EPYC).", "Our DFT code, r²SCAN+SOC single point with density of states (9 atoms, 108 k-points, 864-point k-mesh for the density of states): 33 s on 16 vCPUs (AMD EPYC).", "Together these used 56 vCPU-minutes."]}}